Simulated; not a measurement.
{"title": "In dissolved in Ru₂Al₃", "series": ["Guests in Ru₂Al₃, on the Al site", "Guests in Ru₂Al₃, on the Ru site", "In in intermetallic compounds, on a host atom's site"], "method": "Plane-wave PAW DFT in our DFT code, in a neutral periodic cell of the ideal crystal, of fixed size, at 0 K, with no zero-point energy or spin–orbit coupling. The learned potential PET-MAD-S 1.6 proposed starting structures, and gives none of the values. r²SCAN relaxed them with quicker settings: a 2×2×2 k-mesh, a smearing of 0.2 eV, coarser grids, larger cores for a host's late metals, and plane waves that fade out around 390 eV. r²SCAN's energies are single points at those structures, on a 5×5×5 mesh (interpolated from a coarser one) with that cutoff at 450 eV and a search for lower electronic and magnetic states, and are extrapolated from a smearing of 0.1 eV to none. PBEsol, RPBE and optB86b-vdW gave single points on the coarse mesh, with spin only where r²SCAN has moments and with those structures stretched to each one's own lattice, and take r²SCAN's correction for the mesh.", "definitions": "A solution energy is that of putting one guest atom in the crystal, and is positive where that costs energy. The guest comes from body-centred tetragonal In. A removed host atom goes to a reservoir at either of two limits. Each is where the host meets that pure element (hexagonal close-packed Ru; face-centred cubic Al) or, if that comes first, where the other element's vacancies cost nothing. Each method has its own limits, which are named as in r²SCAN. These are outer bounds, which ignore antisites, the host's other compounds and any that the guest would form. A relaxation volume is by how much the defect would swell the crystal at a fixed shape (which the bulk modulus also assumes), from the cell's pressure. The strain energy is roughly what that swelling would take off the solution energy, and hasn't been taken off. A route's highest saddle includes the making of any vacancy, and so is its activation energy in equilibrium, along its easiest direction. Routes and sites that aren't listed aren't compared, and may be lower.", "known_errors": "These solution energies haven't been checked against measurements. In compounds, activation energies were on average 51% off the measured ones, and 9 of 10 were too high. That misses our mark for the values. In tests, a final mesh 1.6 times as dense moved 9 solution energies by 0.03 eV on average (0.9% of their size, and 0.06 eV at most). Cells of twice the size moved 15 solution energies by 0.05 eV on average (1.4% of their size, and 0.19 eV at most). VASP in our DFT code's place moved 9 solution energies by 0.01 eV on average (0.3% of their size, and 0.03 eV at most).", "doubts": ["Some of these results are doubtful; see the notes after them."], "host": {"name": "Ru₂Al₃", "structure": "Os₂Al₃ type", "space_group": "I4/mmm (139)", "r²SCAN lattice constants, Å": [3.077, 3.077, 14.287], "r²SCAN bulk modulus, GPa": 194, "supercell": "125 sites, at least 13.01 Å from their images", "formation energy, eV per atom": {"r²SCAN": -0.77, "PBEsol": -0.67, "RPBE": -0.67, "optB86b-vdW": -0.67}, "r²SCAN mean Bader charges, e": {"Ru": -2.96, "Al": 1.98}, "r²SCAN chemical potentials, in eV from the pure elements'": {"Ru-rich": {"Ru": 0.0, "Al": -1.28}, "Al-rich": {"Ru": -1.91, "Al": 0.0}}}, "sites": {"on the Ru site": {"solution energy, eV": {"against pure Ru": {"r²SCAN": 2.49, "PBEsol": 2.34, "RPBE": 2.58, "optB86b-vdW": 2.49}, "Ru-rich": {"r²SCAN": 2.49, "PBEsol": 2.34, "RPBE": 2.58, "optB86b-vdW": 2.49}, "Al-rich": {"r²SCAN": 0.58, "PBEsol": 0.66, "RPBE": 0.89, "optB86b-vdW": 0.82}}, "agreement": "r²SCAN, PBEsol, RPBE and optB86b-vdW put its value against pure Ru from 2.34 to 2.58 eV, a spread of 10% of r²SCAN's value.", "in r²SCAN": {"guest's nearest atoms' distances, Å": {"Al": [2.73, 2.74, 2.74, 2.74, 2.79, 2.79, 2.79, 2.79, 3.07], "Ru": [2.82, 3.01, 3.01, 3.01, 3.01]}, "guest's Bader charge, e": -0.67, "guest's Bader volume, Å³": 20.4, "guest's moment, μB": 0.0, "relaxation volume, Å³": 10.0, "those distances in the perfect crystal, Å": {"Al": [2.51, 2.51, 2.51, 2.51, 2.65, 2.65, 2.65, 2.65, 2.86], "Ru": [3.02, 3.08, 3.08, 3.08, 3.08]}, "guest's distance from the site, Å": 0.1, "largest move of a host atom, Å": 0.2, "strain energy of the fixed cell, eV": 0.04, "atoms around the guest (x y z from it, Å)": "Al -1.63 1.63 1.46; Al 1.63 1.64 1.46; Al 1.64 -1.63 1.46; Al -1.64 -1.64 1.46; Al 1.67 -1.67 -1.50; Al -1.67 -1.67 -1.50; Al 1.67 1.67 -1.50; Al -1.67 1.67 -1.50; Ru 0.00 0.00 -2.82; Ru 0.00 -3.00 0.11; Ru -3.00 0.00 0.11; Ru 0.00 3.00 0.11; Ru 3.00 0.00 0.11; Al 0.00 0.00 3.07"}}, "on the Al site": {"solution energy, eV": {"against pure Al": {"r²SCAN": 1.66, "PBEsol": 1.58, "RPBE": 1.74, "optB86b-vdW": 1.65}, "Ru-rich": {"r²SCAN": 0.39, "PBEsol": 0.47, "RPBE": 0.62, "optB86b-vdW": 0.53}, "Al-rich": {"r²SCAN": 1.66, "PBEsol": 1.58, "RPBE": 1.74, "optB86b-vdW": 1.65}}, "agreement": "r²SCAN, PBEsol, RPBE and optB86b-vdW put its value against pure Al from 1.58 to 1.74 eV, a spread of 10% of r²SCAN's value.", "in r²SCAN": {"guest's nearest atoms' distances, Å": {"Ru": [2.7, 2.7, 2.7, 2.7, 2.7, 2.7, 2.7, 2.7], "Al": [2.82, 2.82, 3.11, 3.11, 3.11, 3.11]}, "guest's Bader charge, e": 0.48, "guest's Bader volume, Å³": 14.1, "guest's moment, μB": 0.0, "relaxation volume, Å³": 6.9, "those distances in the perfect crystal, Å": {"Ru": [2.65, 2.65, 2.65, 2.65, 2.65, 2.65, 2.65, 2.65], "Al": [2.77, 2.77, 3.08, 3.08, 3.08, 3.08]}, "guest's distance from the site, Å": 0.0, "largest move of a host atom, Å": 0.05, "strain energy of the fixed cell, eV": 0.02, "atoms around the guest (x y z from it, Å)": "Ru -1.56 -1.56 1.55; Ru 1.56 -1.56 1.55; Ru -1.56 1.56 1.55; Ru 1.56 1.56 1.55; Ru 1.56 -1.56 -1.56; Ru -1.56 -1.56 -1.56; Ru -1.56 1.56 -1.56; Ru 1.56 1.56 -1.56; Al 0.00 0.00 2.82; Al 0.00 0.00 -2.82; Al 0.00 -3.11 0.00; Al -3.11 0.00 0.00; Al 3.11 0.00 0.00; Al 0.00 3.11 0.00", "each Wyckoff site's energy over the lowest, with the quicker settings, eV": [["2a", 0.0], ["4e", 0.34]]}}}, "compared": {"Ru-rich": {"lowest of these sites": {"r²SCAN": "Al site", "PBEsol": "Al site", "RPBE": "Al site", "optB86b-vdW": "Al site"}, "each route's highest saddle over the guest on its lowest site, eV": {"by Ru vacancies": {"r²SCAN": 7.79, "PBEsol": 7.29, "RPBE": 7.04, "optB86b-vdW": 7.23}, "by Al vacancies": {"r²SCAN": 3.21, "PBEsol": 3.09, "RPBE": 2.81, "optB86b-vdW": 2.93}}, "lowest of these routes": {"r²SCAN": "by Al vacancies", "PBEsol": "by Al vacancies", "RPBE": "by Al vacancies", "optB86b-vdW": "by Al vacancies"}}, "Al-rich": {"lowest of these sites": {"r²SCAN": "Ru site", "PBEsol": "Ru site", "RPBE": "Ru site", "optB86b-vdW": "Ru site"}, "each route's highest saddle over the guest on its lowest site, eV": {"by Ru vacancies": {"PBEsol": 3.75, "RPBE": 3.4, "optB86b-vdW": 3.59}, "by Al vacancies": {"r²SCAN": 5.57, "PBEsol": 5.14, "RPBE": 4.78, "optB86b-vdW": 4.87}}, "lowest of these routes": {"r²SCAN": "by Ru vacancies", "PBEsol": "by Ru vacancies", "RPBE": "by Ru vacancies", "optB86b-vdW": "by Ru vacancies"}}}, "notes_on_the_results": {"doubts": ["The route by Ru vacancies has doubts, which its own record lists.", "The route by Al vacancies has doubts, which its own record lists."]}, "run_times": ["r²SCAN relaxation of the perfect supercell, in our DFT code (125 atoms): 48 s on 16 vCPUs (AMD EPYC).", "r²SCAN single points at the full cutoff, on the fine mesh with a search for lower electronic states, and on the coarse mesh, in our DFT code, 3 runs (125 atoms): 28 to 31 s each on one H100.", "single points in PBEsol, RPBE, optB86b-vdW, in our DFT code, 3 runs (125 atoms): 10 to 12 s each on one H100.", "relaxations of a reference crystal or molecule in each functional, in our DFT code, 8 runs (1 to 5 atoms): 5 to 53 s each on 8 vCPUs (AMD EPYC).", "a search for single sites' forms with the learned potential PET-MAD-S 1.6, which only proposes structures, 2 runs (125 atoms): 111 to 154 s each on 4 vCPUs (AMD EPYC).", "r²SCAN relaxations of one site, in our DFT code, 2 runs (125 atoms): 63 to 140 s each on 8 vCPUs (AMD EPYC 9755)."]}